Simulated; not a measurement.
{"formula": "Li3FeH7", "space_group": "Cm", "property": "refractive index and optical absorption", "method": {"name": "r²SCAN by independent particles, moved to HSE06's gap, without excitons, local fields, phonons or spin–orbit coupling", "program": "dft"}, "notes": ["The onsets share the error of HSE06's gap. In our tests on eight compounds of Cr, Fe, Co or Ni without moments, HSE06's gap was always wider than the measured one, by 0.5 to 2.3 eV, about as much as it lay above plain r²SCAN's.", "Coordinates of k are in the reciprocal axes of the conventional cell.", "The remaining notes are on the crystal's structure and ground state.", "The gap in r²SCAN is typically 20 to 30% too narrow, by our tests.", "r²SCAN puts the magnetic metals Cr, Fe and Co too low in energy beside many of their compounds, so this crystal's energy above the hull may be too high."], "caution": "Some of these results are doubtful; see the notes after them.", "values": {"refractive_index_at_long_wavelengths": 1.96, "electronic_permittivity": 3.83, "refractive_index_at_589_nm": 2.0, "refractive_index_at_589_nm_by_polarisation": {"perpendicular to the ab plane": 1.94, "along b": 2.03, "along a": 2.03}, "birefringence_at_long_wavelengths": 0.088, "birefringence_at_589_nm": 0.092, "abbe_number": 31, "onset_of_direct_absorption_at_1_per_μm_eV": 4.66, "onset_above_band_gap_eV": 0.25, "onset_of_direct_absorption_at_10_per_μm_eV": 4.86, "direct_absorption_at_589_nm_per_μm": 0, "efficiency_of_an_ideal_solar_cell_0.5_μm_thick_by_direct_absorption_percent": 0.0}, "structure": {"cell": {"a": 6.607, "b": 6.784, "c": 4.647, "beta": 134.02}, "sites": [["Li", "2a", 0, 0, 0], ["Li", "4b", 0.0214, 0.271, 0.5045], ["Fe", "2a", 0.5148, 0, 0.9835], ["H", "2a", 0.2419, 0, 0.8907], ["H", "2a", 0.3301, 0, 0.5233], ["H", "2a", 0.699, 0, 0.4468], ["H", "4b", 0.2293, 0.3769, 0.0419], ["H", "4b", 0.4463, 0.2164, 0.9649]], "relaxed_in": "r²SCAN", "starting_structure": "a calculated one from the Alexandria database"}, "ground_state": {"method": "r²SCAN", "program": "dft", "energy_above_hull_meV_per_atom": 44, "magnetic_order": "none"}, "notes_on_the_results": {"notes": ["The shift to HSE06's gap, of 1.84 eV, is probably set by d or f levels. It would then be false for the other transitions, and this spectrum far from the real one.", "Every transition is moved up by 1.84 eV, which makes the least direct gap 4.44 eV, as in HSE06. The band gap in HSE06 is 4.41 eV, and without phonons nothing is absorbed between the two.", "The transition across r²SCAN's least direct gap, at the zone-boundary point k = (1, 0, −0.5), is forbidden or nearly so: its Kane energy 2|p|²/m is under 0.01 eV. No transition at that point up to 3.0 eV higher has a mean Kane energy of 1 eV.", "Some polarisation reaches 1 per μm at 4.61 eV, and at 4.72 eV all of them do, a spread of 0.11 eV. The first polarisation lies at 58° from c and the last along b, 90° apart.", "Up to 11 eV, the mean ε₂, smoothed by 0.1 eV, has peaks of 0.97 at 5.0 eV and 9.9 at 7.2 eV.", "If this gap lies between the filled and the empty d levels of Fe, HSE06 may overstate it, since in pyrite it sets such levels over 1 eV farther apart than GW does (Zhang and Jiang, 2021, Front. Chem. 9, 747972). The onsets would then be too high, and the index too low."], "on_the_method": {"known_error": "In our test on pyrite, in which so large a shift was set by d levels, this method put the edge of absorption over 1 eV too high."}}, "run_times": {"this_property": ["HSE06 single point with band energies (11 atoms, 5×5×5 k-mesh, bands at 9 k-points): 15 s on 16 vCPUs (Intel Xeon).", "r²SCAN single point with independent-particle optics (11 atoms, 192 k-points, 48-point k-mesh for the optics, 44 bands, k·p interpolation between the k-points): 42 s on 4 vCPUs (Intel Xeon).", "r²SCAN single point with independent-particle optics (11 atoms, 192 k-points, 1 k-point for the optics, 20 empty bands): 21 s on 4 vCPUs (Intel Xeon).", "Together these used 8.2 vCPU-minutes."]}}